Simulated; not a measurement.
{"formula": "Li10PbSi2O10", "space_group": "C2/m", "property": "band gap", "method": {"name": "HSE06, without phonons or spin–orbit coupling, but for the values that name the coupling", "program": "dft"}, "notes": ["The change that spin–orbit coupling makes to the gap is from HSE06 made self-consistent with it.", "Coordinates of k are in the reciprocal axes of the conventional cell."], "values": {"band_gap_eV": 4.01, "gap_type": "direct", "valence_top_at": "zone-boundary point k = (0.5, 0.5, 0)", "conduction_bottom_at": "zone-boundary point k = (0.5, 0.5, 0)", "least_direct_gap_eV": 4.01, "band_gap_with_spin_orbit_eV": 3.87, "least_direct_gap_with_spin_orbit_eV": 3.87}, "structure": {"cell": {"a": 29.727, "b": 6.039, "c": 5.116, "beta": 99.46}, "sites": [["Li", "4i", 0.0078, 0, 0.7602], ["Li", "4i", 0.1761, 0, 0.4298], ["Li", "4i", 0.2298, 0, 0.1358], ["Li", "4i", 0.368, 0, 0.5137], ["Li", "8j", 0.0641, 0.214, 0.2298], ["Li", "8j", 0.1318, 0.2801, 0.0376], ["Li", "8j", 0.1949, 0.2586, 0.793], ["Pb", "4i", 0.461, 0, 0.2118], ["Si", "4i", 0.1005, 0, 0.6956], ["Si", "4i", 0.2807, 0, 0.6882], ["O", "4g", 0, 0.2501, 0], ["O", "4i", 0.0506, 0, 0.5031], ["O", "4i", 0.0946, 0, 0.01], ["O", "4i", 0.2277, 0, 0.739], ["O", "4i", 0.2856, 0, 0.3762], ["O", "4i", 0.4082, 0, 0.8566], ["O", "8j", 0.1298, 0.2186, 0.6437], ["O", "8j", 0.1937, 0.2741, 0.1756]], "relaxed_in": "r²SCAN", "starting_structure": "a calculated one from the Materials Project"}, "ground_state": {"method": "r²SCAN", "program": "dft", "energy_above_hull_meV_per_atom": 2, "band_gap_eV": 3.43, "band_gap_with_spin_orbit_eV": 3.28, "magnetic_order": "none"}, "notes_on_the_results": {"on_the_method": {"known_error": "In our tests on crystals other than halides to which it gave 4 to 6 eV, HSE06 missed 14 measured band gaps by 0.4 eV on average, nearly always too narrow, and 28 edges of absorption by as much, either way."}}, "run_times": {"this_property": ["HSE06 single point with band energies, 2 runs (46 atoms, 12 k-points): 25 s (bands at 1 k-point) and 41 s (bands at 4 k-points) on 16 vCPUs (AMD EPYC).", "HSE06+SOC single point with band energies (46 atoms, 12 k-points, bands at 1 k-point): 4.3 min on 16 vCPUs (AMD EPYC).", "Together these used 86 vCPU-minutes."]}}